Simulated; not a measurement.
{"formula": "SrO", "space_group": "Fm-3m", "property": "the optical frequencies, with the atoms that move in each", "method": {"name": "lattice dynamics at Γ, starting from the crystal as relaxed in r²SCAN+D3", "program": "our DFT code", "run_in": "r²SCAN+D3", "as_run": ["Our DFT code calculated the vibrations at Γ by perturbation theory in r²SCAN+D3, for the relaxed crystal."], "in_general": "The harmonic frequencies at the zone centre of the primitive cell are calculated in the ground state's own method and magnetic order, for a metal or an insulator. They leave out the longitudinal shift, anharmonicity and the rest of the zone, so they can't show that a crystal is stable. Against 15 or more crystals' measurements, r²SCAN's and HSE06's highest frequency was typically 2 or 3% off, more if soft. Our DFT code gives the force constants, or VASP the forces on displaced atoms, from which our own scripts take them. The scripts impose the crystal's symmetry and the acoustic sum rule, and find the modes."}, "notes": ["Our DFT code calculated the vibrations at Γ by perturbation theory in r²SCAN+D3, for the relaxed crystal."], "structure": {"cell": {"a": 5.139}, "sites": [["Sr", "4a", 0, 0, 0], ["O", "4b", 0.5, 0.5, 0.5]], "relaxed_in": "r²SCAN+D3", "starting_structure": "a measured one from the Crystallography Open Database"}, "values": {"lowest_optical_vibration_at_Γ_in_cm⁻¹": 221, "highest_vibration_at_Γ_without_the_longitudinal_shift_in_cm⁻¹": 221}, "notes_on_the_results": {"notes": ["Optical vibrations at Γ in cm⁻¹: 221 (×3). Its kinetic energy is 85% O and 15% Sr. In a polar crystal these are the transverse frequencies.", "Each element's frequency in cm⁻¹, if one of its atoms moved in every primitive cell, all in step, with the other atoms held, as a root mean square over sites and directions: Sr 87 and O 203. That leaves out the forces between an atom and its own copies, the nearest 3.6 Å away, so an atom that moved alone could be far faster. The root mean square of all the frequencies at Γ, with the three acoustic ones as zero, is 156 cm⁻¹."]}, "run_times": {"this_calculation": ["Our DFT code, r²SCAN+D3 DFPT Γ-point phonons with their ground state (2 atoms, 7×7×7 k-mesh): 5 s on 4 vCPUs (Intel Xeon)."]}}